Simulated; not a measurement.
{"material": "amorphous SiO₂/largely crystalline HfO₂ with an oxide layer of 75% Nb and 25% Mg", "family": "dipole layers between amorphous silica and largely crystalline hafnia", "design": {"dopant": "Mg", "codopant": "Nb", "share": 75}, "added_cations_1e14_per_cm2": {"Mg": 1.81, "Nb": 5.44}, "method": "Learned potentials made this structure. NEP89 quenched the two films, and PET-MAD relaxed them, and then, with every mass set to 25 u, melted the middle of the stack at 5000 K, held it at 3200 K for 4.5 ps, cooled it to 1400 K in 9 ps and then to 100 K, and relaxed it. r²SCAN at 500 eV (PAW, Γ point, dipole correction) then relaxed it for up to 12 steps, towards 0.12 eV/Å. Atoms tagged 0 stayed where the potentials put them, and those tagged 2 moved as one body. The undoped stacks' and crystalline oxides' values were calculated beforehand in the DFT code, with the same PAW files. A threshold shift is the vacuum step of a blank, which is the same stack with a layer of HfO₂, less this stack's.", "check_against_measurements": "This method missed its check: for six elements, differences between mean shifts were 0.32 V off, where 0.25 was allowed and predicting no change gives 0.44. That supports a large change's direction, and not its size. The other quantities are unchecked. No measured shift was compared for Nb.", "limits": "There is no silicon channel, gate metal or fixed charge, and the layer was put at the interface by hand. The potentials have no explicit long-range electrostatics. PET-MAD's energies favour large dipoles more than r²SCAN's do, so it probably exaggerates differences between layers. The slab's free faces can set its gap. The melt's height is fixed by an assumed volume for each oxide, which the added thickness mostly repeats.", "note": "This is one small glass. Its step scatters from glass to glass by 0.6 to 1.2 V, depending on the layer, so only the mean of many is a prediction. A state's shares are as the DFT code divides it among the atoms, and another division would give other shares.", "zero_of_the_shifts": "The blank only adds HfO₂ to HfO₂, which should shift nothing, yet its vacuum step lies 0.26 ± 0.05 V from that of the stack with no layer, for an unknown cause. So the zero of these shifts is unsure by about that much, and those from the blank were mostly more negative than the measured ones. This layer's mean shift is negative from the blank and positive from the stack with no layer, so the calculation doesn't show which way it moves a threshold.", "threshold_shift_of_all_cells_V": {"mean": -0.23, "standard_error": 0.07, "cells": 128, "mean_from_the_stack_with_no_layer": 0.035}, "r2SCAN": {"vacuum_step_hafnia_less_silica_eV": -2.478, "slab_gap_eV": 0.705, "highest_filled_state_shares": {"Si": 0.07, "O": 0.93, "Hf": 0.0, "Mg": 0.0, "Nb": 0.0}, "lowest_empty_state_shares": {"Si": 0.01, "O": 0.3, "Hf": 0.04, "Mg": 0.0, "Nb": 0.65}, "threshold_shift_V": 1.212, "largest_force_left_eV_per_angstrom": 0.114, "dopants": {"Mg": {"effective_coordination_number": 3.78, "oxygen_bond_angstrom": 1.982, "share_of_its_oxygens_on_Si": 0.29, "share_of_its_oxygens_on_Hf": 0.57}, "Nb": {"effective_coordination_number": 4.75, "oxygen_bond_angstrom": 1.925, "share_of_its_oxygens_on_Si": 0.28, "share_of_its_oxygens_on_Hf": 0.48}}, "Si_O_Si_bridges": 43, "oxygens_on_one_Si": 10, "O_O_bonds": 0}, "structure_from_the_learned_potentials": {"cell_angstrom": [10.5, 10.5, 30.0], "elements": "Si O Si O O O O O O Si O O Si O O O Si O O O Si O O O Si O O O O O Si O Si Si Si Si Si Si O O O O O Si Si O O O Si O O Si O Si Si O O Si O Si O O O O Si O O O O O Si O O O O Hf O O O O Hf O O Hf O Hf Hf O O O O O Hf O Hf O Hf O Hf Hf Hf O Hf O Hf O Hf O Hf O O Hf O O Hf O Hf O O O O O O Hf Hf Hf Hf O O O O Hf O O O O O O O O O Hf O O O Mg O O Nb O Mg Nb O O O O O O O O O Nb O O Nb O O Nb Nb", "tags": "1101011001111011100000001111101011110001110010010010100110011011100100011222211212221212111121121112121222112221121122111211122112222222111122121111111111111111111111111", "positions_angstrom": [[1.327, 4.083, 13.966], [0.232, 10.304, 15.51], [9.562, 9.841, 6.775], [10.482, 7.98, 11.877], [8.583, 8.67, 6.167], [8.098, 4.39, 12.163], [4.395, 1.292, 12.046], [3.155, 3.699, 8.33], [9.185, 4.072, 6.07], [4.814, 5.39, 13.3], [3.282, 10.137, 10.362], [5.337, 0.945, 15.964], [8.19, 7.606, 9.696], [2.905, 9.26, 8.063], [4.419, 7.718, 9.676], [5.731, 3.047, 10.429], [3.208, 8.694, 9.541], [1.441, 1.63, 7.766], [7.373, 2.01, 6.25], [2.531, 6.176, 7.78], [7.741, 3.559, 6.701], [5.068, 5.57, 8.06], [2.299, 7.861, 5.839], [6.284, 1.317, 8.521], [3.459, 10.464, 11.893], [1.406, 3.204, 10.11], [8.084, 8.674, 10.95], [4.596, 3.869, 12.703], [1.57, 6.508, 16.243], [8.574, 0.166, 7.792], [7.45, 5.852, 11.852], [7.752, 3.458, 8.357], [3.621, 8.104, 13.808], [6.92, 2.534, 9.404], [5.259, 2.622, 11.946], [8.158, 2.799, 11.956], [7.122, 0.737, 7.265], [2.515, 6.272, 6.162], [0.587, 4.054, 7.785], [4.034, 9.159, 12.661], [6.732, 2.188, 12.69], [3.194, 5.226, 10.24], [2.121, 0.061, 5.862], [1.067, 1.28, 6.197], [0.494, 7.269, 10.479], [4.037, 5.784, 5.685], [10.129, 0.573, 5.862], [1.798, 8.024, 10.055], [3.575, 5.255, 8.614], [0.416, 9.106, 7.287], [9.157, 1.919, 12.822], [7.108, 8.424, 6.866], [8.301, 6.903, 12.843], [5.492, 5.781, 6.499], [1.964, 9.177, 6.736], [7.654, 6.193, 10.308], [5.941, 5.992, 12.302], [1.657, 3.068, 8.502], [7.347, 8.009, 8.425], [1.845, 4.575, 10.919], [9.772, 7.428, 9.402], [6.373, 9.893, 6.706], [2.153, 8.626, 14.397], [0.674, 5.69, 10.779], [8.975, 8.337, 12.27], [0.985, 2.749, 5.488], [1.237, 5.369, 5.614], [8.129, 2.23, 10.46], [6.233, 7.219, 6.233], [6.572, 4.59, 6.173], [0.334, 4.105, 6.185], [8.95, 9.627, 13.244], [7.369, 9.896, 17.194], [2.365, 8.169, 22.692], [0.602, 3.236, 24.507], [4.114, 7.056, 22.979], [5.86, 5.649, 22.493], [0.618, 1.671, 20.764], [3.977, 1.637, 20.901], [7.618, 0.429, 24.444], [7.674, 7.97, 18.354], [4.11, 3.24, 24.505], [0.609, 0.427, 24.45], [4.108, 1.805, 22.98], [10.489, 4.855, 14.083], [0.614, 7.053, 22.985], [9.461, 5.501, 20.401], [7.606, 3.239, 24.503], [7.726, 6.626, 20.848], [5.77, 7.877, 19.138], [3.201, 9.185, 19.938], [6.702, 7.721, 16.483], [9.356, 4.388, 24.08], [1.033, 2.46, 14.27], [5.797, 2.17, 20.265], [2.352, 0.392, 22.495], [0.545, 8.123, 19.002], [2.53, 4.135, 18.981], [0.676, 3.041, 19.08], [2.356, 4.388, 24.08], [6.19, 5.823, 16.471], [5.858, 2.92, 22.685], [9.23, 0.115, 16.97], [4.107, 5.68, 24.446], [0.604, 1.802, 22.978], [4.12, 8.488, 24.507], [5.941, 5.987, 20.182], [0.569, 6.864, 20.814], [5.859, 4.39, 24.074], [7.614, 8.488, 24.505], [5.865, 8.172, 22.684], [3.786, 8.024, 18.486], [6.462, 10.108, 14.145], [9.357, 5.648, 22.499], [2.274, 5.541, 20.398], [4.16, 6.06, 17.373], [9.367, 9.641, 24.076], [9.368, 8.17, 22.692], [8.431, 1.174, 15.414], [3.813, 3.275, 16.927], [9.879, 7.624, 15.054], [0.619, 8.485, 24.512], [5.352, 1.47, 18.522], [9.344, 0.432, 20.35], [2.365, 0.391, 20.334], [7.609, 1.804, 22.974], [5.867, 9.638, 24.075], [4.052, 6.548, 20.722], [8.471, 9.337, 19.628], [5.862, 0.396, 22.493], [7.605, 5.681, 24.452], [7.614, 7.056, 22.979], [4.111, 0.429, 24.448], [2.355, 2.916, 22.695], [9.363, 0.395, 22.489], [2.35, 5.644, 22.497], [2.359, 1.391, 18.532], [0.578, 9.727, 20.177], [5.691, 4.055, 19.989], [9.49, 6.68, 18.701], [0.608, 5.677, 24.457], [2.366, 9.638, 24.08], [7.688, 1.635, 20.803], [9.356, 2.923, 22.687], [2.088, 6.718, 18.799], [9.228, 4.954, 17.438], [1.989, 4.162, 12.477], [5.388, 5.221, 14.778], [0.895, 8.184, 15.825], [4.426, 9.559, 17.341], [9.075, 5.954, 14.485], [7.94, 0.639, 13.766], [0.682, 4.195, 17.32], [0.659, 4.316, 20.684], [1.834, 8.786, 17.543], [4.678, 8.288, 15.014], [2.067, 0.347, 12.671], [2.837, 0.838, 15.644], [9.274, 3.95, 19.141], [2.451, 4.411, 15.132], [9.822, 8.752, 17.408], [2.505, 4.935, 16.975], [8.027, 5.233, 15.956], [9.79, 1.293, 18.464], [5.75, 9.595, 15.983], [7.023, 5.839, 18.376], [3.632, 6.541, 13.314], [1.534, 0.719, 14.435], [3.968, 1.516, 17.244]]}, "structure_after_r2SCAN": {"cell_angstrom": [10.5, 10.5, 30.0], "elements": "Si O Si O O O O O O Si O O Si O O O Si O O O Si O O O Si O O O O O Si O Si Si Si Si Si Si O O O O O Si Si O O O Si O O Si O Si Si O O Si O Si O O O O Si O O O O O Si O O O O Hf O O O O Hf O O Hf O Hf Hf O O O O O Hf O Hf O Hf O Hf Hf Hf O Hf O Hf O Hf O Hf O O Hf O O Hf O Hf O O O O O O Hf Hf Hf Hf O O O O Hf O O O O O O O O O Hf O O O Mg O O Nb O Mg Nb O O O O O O O O O Nb O O Nb O O Nb Nb", "tags": "1101011001111011100000001111101011110001110010010010100110011011100100011222211212221212111121121112121222112221121122111211122112222222111122121111111111111111111111111", "positions_angstrom": [[1.45, 3.904, 13.99], [0.461, 10.125, 15.536], [9.562, 9.841, 6.775], [10.529, 7.918, 11.859], [8.583, 8.67, 6.167], [8.231, 4.326, 12.153], [4.52, 1.168, 12.073], [3.155, 3.699, 8.33], [9.185, 4.072, 6.07], [4.932, 5.26, 13.306], [3.459, 9.997, 10.365], [5.624, 0.8, 16.066], [8.216, 7.586, 9.674], [2.905, 9.26, 8.063], [4.415, 7.551, 9.581], [5.784, 3.007, 10.469], [3.276, 8.583, 9.488], [1.441, 1.63, 7.766], [7.373, 2.01, 6.25], [2.531, 6.176, 7.78], [7.741, 3.559, 6.701], [5.068, 5.57, 8.06], [2.299, 7.861, 5.839], [6.284, 1.317, 8.521], [3.633, 10.311, 11.886], [1.394, 3.176, 10.111], [8.114, 8.622, 10.964], [4.633, 3.746, 12.75], [1.748, 6.312, 16.344], [8.574, 0.166, 7.792], [7.542, 5.772, 11.823], [7.752, 3.458, 8.357], [3.838, 7.989, 13.838], [6.946, 2.513, 9.401], [5.335, 2.528, 11.97], [8.219, 2.726, 11.948], [7.122, 0.737, 7.265], [2.515, 6.272, 6.162], [0.587, 4.054, 7.785], [4.244, 9.035, 12.687], [6.817, 2.144, 12.717], [3.199, 5.175, 10.252], [2.121, 0.061, 5.862], [1.067, 1.28, 6.197], [0.532, 7.237, 10.439], [4.037, 5.784, 5.685], [10.129, 0.573, 5.862], [1.828, 8.009, 10.043], [3.575, 5.255, 8.614], [0.416, 9.106, 7.287], [9.237, 1.852, 12.813], [7.108, 8.424, 6.866], [8.366, 6.828, 12.845], [5.492, 5.781, 6.499], [1.964, 9.177, 6.736], [7.731, 6.151, 10.292], [6.028, 5.839, 12.27], [1.657, 3.068, 8.502], [7.347, 8.009, 8.425], [1.854, 4.54, 10.913], [9.799, 7.423, 9.377], [6.373, 9.893, 6.706], [2.406, 8.513, 14.496], [0.683, 5.657, 10.77], [9.03, 8.266, 12.257], [0.985, 2.749, 5.488], [1.237, 5.369, 5.614], [8.162, 2.17, 10.448], [6.233, 7.219, 6.233], [6.572, 4.59, 6.173], [0.334, 4.105, 6.185], [9.049, 9.536, 13.267], [7.607, 9.662, 17.252], [2.591, 7.869, 22.74], [0.828, 2.936, 24.555], [4.34, 6.756, 23.027], [6.086, 5.349, 22.541], [0.844, 1.429, 20.807], [4.219, 1.402, 20.963], [7.844, 0.129, 24.492], [7.849, 7.724, 18.382], [4.336, 2.94, 24.554], [0.834, 0.127, 24.498], [4.334, 1.505, 23.029], [10.601, 4.611, 14.309], [0.84, 6.753, 23.034], [9.67, 5.243, 20.407], [7.832, 2.938, 24.551], [7.941, 6.355, 20.884], [5.983, 7.682, 19.186], [3.578, 9.033, 19.981], [6.904, 7.518, 16.502], [9.582, 4.088, 24.128], [1.239, 2.264, 14.251], [6.049, 1.908, 20.338], [2.578, 0.092, 22.544], [0.694, 7.92, 19.037], [2.75, 3.973, 18.998], [0.94, 2.807, 19.112], [2.582, 4.088, 24.129], [6.383, 5.616, 16.48], [6.084, 2.62, 22.734], [9.461, -0.107, 16.987], [4.332, 5.379, 24.495], [0.83, 1.502, 23.026], [4.346, 8.188, 24.555], [6.149, 5.744, 20.22], [0.73, 6.61, 20.857], [6.085, 4.089, 24.123], [7.84, 8.188, 24.553], [6.09, 7.872, 22.732], [3.981, 7.864, 18.476], [6.622, 10.048, 14.201], [9.583, 5.348, 22.548], [2.482, 5.343, 20.435], [4.338, 5.894, 17.39], [9.593, 9.341, 24.124], [9.593, 7.87, 22.74], [8.672, 1.018, 15.464], [4.074, 3.117, 16.937], [10.145, 7.441, 14.964], [0.845, 8.185, 24.561], [5.569, 1.284, 18.586], [9.625, 0.167, 20.387], [2.634, 0.16, 20.371], [7.835, 1.504, 23.022], [6.093, 9.338, 24.124], [4.278, 6.274, 20.808], [8.878, 9.02, 19.604], [6.087, 0.096, 22.541], [7.831, 5.381, 24.501], [7.84, 6.755, 23.028], [4.336, 0.129, 24.497], [2.581, 2.616, 22.743], [9.588, 0.095, 22.537], [2.576, 5.344, 22.545], [2.608, 1.198, 18.586], [0.877, 9.476, 20.259], [6.011, 3.796, 20.08], [9.687, 6.422, 18.696], [0.834, 5.377, 24.506], [2.591, 9.338, 24.129], [7.933, 1.314, 20.846], [9.582, 2.623, 22.735], [2.307, 6.621, 18.936], [9.558, 4.716, 17.356], [1.994, 4.122, 12.479], [5.579, 5.096, 14.762], [1.088, 7.999, 15.857], [4.626, 9.407, 17.322], [9.21, 5.815, 14.443], [8.109, 0.576, 13.806], [0.96, 3.9, 17.296], [0.881, 4.074, 20.703], [2.034, 8.611, 17.611], [4.95, 8.127, 15.008], [2.236, 0.142, 12.692], [3.095, 0.715, 15.645], [9.54, 3.723, 19.095], [2.652, 4.236, 15.097], [10.069, 8.504, 17.334], [2.727, 4.708, 16.939], [8.23, 5.087, 15.983], [10.039, 1.023, 18.502], [5.998, 9.419, 16.0], [7.156, 5.626, 18.404], [3.771, 6.424, 13.373], [1.768, 0.53, 14.459], [4.22, 1.34, 17.265]]}, "run_times": ["melt and quench of 2 cells with the learned potential PET-MAD, 64 runs (169 atoms): 3,470 to 7,090 s each on 4 vCPUs (AMD EPYC, Intel Xeon).", "r²SCAN relaxation, 128 runs (169 atoms): 114 to 1,054 s each on 16 vCPUs (AMD EPYC, Intel Xeon).", "HSE06 single point, 4 runs (169 atoms): 475 to 845 s each on 16 vCPUs (AMD EPYC, Intel Xeon)."]}